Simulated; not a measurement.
{"formula": "La3NBr6", "space_group": "Pbca", "property": "electric field gradients and quadrupole couplings", "method": {"name": "r²SCAN+rVV10", "program": "dft", "known_error": "In our tests on 74 crystals, 83 quadrupole couplings of various elements lay typically 10% from the measured ones, and within 25% four times in five, though small ones can be far off."}, "notes": ["The gradients are for atoms at rest. Vzz is the tensor's principal value of largest size. A coupling is the size of eQVzz/h, for the isotope's tabulated quadrupole moment Q (Stone, IAEA, INDC(NDS)-0833, 2021). A site's number counts its element's sites in the structure's order.", "The remaining notes are on the crystal's structure and ground state.", "The gap of a halide in r²SCAN+rVV10 is typically 25 to 35% too narrow, by our tests."], "caution": "Some of these results are doubtful; see the notes after them.", "structure": {"cell": {"a": 11.222, "b": 11.807, "c": 17.137}, "sites": [["La", "8c", 0.01, 0.2187, 0.0504], ["La", "8c", 0.1368, 0.0206, 0.4407], ["La", "8c", 0.1549, 0.0385, 0.6734], ["N", "8c", 0.0491, 0.0918, 0.5599], ["Br", "8c", 0.035, 0.6874, 0.1247], ["Br", "8c", 0.1041, 0.5887, 0.7744], ["Br", "8c", 0.1306, 0.5611, 0.3383], ["Br", "8c", 0.1403, 0.5318, 0.5545], ["Br", "8c", 0.1653, 0.2101, 0.1914], ["Br", "8c", 0.2429, 0.2163, 0.9531]], "relaxed_in": "r²SCAN+rVV10", "starting_structure": "a calculated one from the Materials Project"}, "values": {"sites": {"La1": {"Vzz_1e21_V_per_m2": -15.2, "asymmetry": 0.55, "isotope": "139La", "quadrupole_coupling_size_MHz": 75.6, "highest_NQR_line_MHz": 15.7}, "La2": {"Vzz_1e21_V_per_m2": 14.4, "asymmetry": 0.7, "isotope": "139La", "quadrupole_coupling_size_MHz": 71.5, "highest_NQR_line_MHz": 14.5}, "La3": {"Vzz_1e21_V_per_m2": -14.6, "asymmetry": 0.38, "isotope": "139La", "quadrupole_coupling_size_MHz": 72.9, "highest_NQR_line_MHz": 15.4}, "N": {"Vzz_1e21_V_per_m2": 0.65, "asymmetry": 0.5, "isotope": "14N", "quadrupole_coupling_size_MHz": 0.323, "highest_NQR_line_MHz": 0.283}, "Br1": {"Vzz_1e21_V_per_m2": 8.3, "asymmetry": 0.6, "Vzz_axis": "at 86° to its shortest bond (to La)", "isotope": "79Br", "quadrupole_coupling_size_MHz": 61.9, "highest_NQR_line_MHz": 32.8}, "Br2": {"Vzz_1e21_V_per_m2": 11.1, "asymmetry": 0.42, "Vzz_axis": "at 17° to its shortest bond (to La)", "isotope": "79Br", "quadrupole_coupling_size_MHz": 83.0, "highest_NQR_line_MHz": 42.7}, "Br3": {"Vzz_1e21_V_per_m2": -10.3, "asymmetry": 0.84, "Vzz_axis": "at 88° to its shortest bond (to La)", "isotope": "79Br", "quadrupole_coupling_size_MHz": 76.8, "highest_NQR_line_MHz": 42.7}, "Br4": {"Vzz_1e21_V_per_m2": 6.78, "asymmetry": 0.81, "Vzz_axis": "at 21° to its shortest bond (to La)", "isotope": "79Br", "quadrupole_coupling_size_MHz": 50.6, "highest_NQR_line_MHz": 27.9}, "Br5": {"Vzz_1e21_V_per_m2": -9.48, "asymmetry": 0.73, "Vzz_axis": "at 82° to its shortest bond (to La)", "isotope": "79Br", "quadrupole_coupling_size_MHz": 70.8, "highest_NQR_line_MHz": 38.4}, "Br6": {"Vzz_1e21_V_per_m2": -12.3, "asymmetry": 0.94, "Vzz_axis": "at 78° to its shortest bond (to La)", "isotope": "79Br", "quadrupole_coupling_size_MHz": 91.7, "highest_NQR_line_MHz": 52.1}}}, "ground_state": {"method": "r²SCAN+rVV10", "program": "dft", "energy_above_hull_meV_per_atom": 0, "magnetic_order": "none"}, "notes_on_the_results": {"notes": ["By Löwdin's projections, Br2's p orbital along the axis of Vzz holds 1.73 electrons, and the two across it 1.85 each on average; Br3's p orbital along the axis of Vzz holds 1.89 electrons, and the two across it 1.77 each on average; Br6's p orbital along the axis of Vzz holds 1.88 electrons, and the two across it 1.75 each on average. These counts move charge from anions to cations, so they compare only between sites with like neighbours, and to about 0.03 electron. In our tests an imbalance of under 0.2 electron followed the gradient poorly.", "Where the asymmetry is near 1, Vzz's sign and axis say little."]}, "run_times": {"this_property": ["r²SCAN+rVV10 single point with electric field gradients (80 atoms, 24 k-points): 3.1 min on 16 vCPUs (Intel Xeon).", "r²SCAN+rVV10 single point (80 atoms, 24 k-points): 2.4 min on 16 vCPUs (Intel Xeon).", "Together these used 89 vCPU-minutes."]}}